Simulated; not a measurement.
{"formula": "Tl2AgHgCl6", "space_group": "C2/m", "property": "Bader charges", "method": {"name": "r²SCAN+rVV10, with Bader's analysis of the density", "program": "our DFT code", "known_error": "In our tests on over 100 crystals, our DFT code's and VASP's mean charges of an element differed by 0.01 e in the median, and by about 0.3 e at most, in perchlorates, where our DFT code's match a calculation with all the electrons."}, "notes": ["Sites are numbered by element in the order of the structure's list, and are given only where an element's atoms differ by 0.05 e or more.", "A Bader charge is not an oxidation state: in a salt it's usually smaller, and in an alloy it also counts how the atoms share the space.", "Our own script averages the atoms' charges, and gives any maximum of the density on a bond between two like atoms of a non-metal or metalloid to those atoms.", "The values leave out spin–orbit coupling.", "The remaining notes are on the crystal's structure and ground state.", "Without a U, the gap in r²SCAN+rVV10 of a compound with moments on an open d shell can be several times too narrow.", "r²SCAN+rVV10 can choose the wrong magnetic order, or give one to a crystal that really has none."], "structure": {"cell": {"a": 11.754, "b": 7.065, "c": 7.778, "beta": 121.5}, "sites": [["Tl", "4i", 0.275, 0, 0.7897], ["Ag", "2a", 0, 0, 0], ["Hg", "2d", 0, 0.5, 0.5], ["Cl", "4i", 0.267, 0, 0.3614], ["Cl", "8j", 0.0498, 0.2439, 0.8238]], "relaxed_in": "r²SCAN+rVV10", "starting_structure": "a calculated one from the Alexandria database"}, "values": {"mean_charges_e": {"Tl": 0.78, "Ag": 0.83, "Hg": 0.91, "Cl": -0.55}, "charges_of_unlike_sites_e": {"Cl1": -0.5, "Cl2": -0.57}, "mean_basin_volumes_Å3": {"Tl": 31.9, "Ag": 16.7, "Hg": 21.1, "Cl": 28.8}}, "ground_state": {"method": "r²SCAN+rVV10", "program": "our DFT code", "energy_above_hull_meV_per_atom": 42, "magnetic_order": "antiferromagnetic"}, "notes_on_the_results": {"notes": ["The remaining notes are on the crystal's structure and ground state.", "The crystal's relaxation began in space group P2_1/c with 20 atoms in the primitive cell, and ended within 0.03 Å of the higher symmetry of space group C2/m."]}, "run_times": {"this_property": ["Our DFT code, r²SCAN+rVV10 single point with Bader charges (40 atoms, 100 k-points, spin-polarised): 81 s on 16 vCPUs (AMD EPYC)."]}}